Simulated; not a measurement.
{"material": "Ni₂Si on CdS(10-10)", "family": "semiconductors under one contact", "design": {"semiconductor": "CdS", "face": "(10-10)", "contact": "Ni2Si"}, "name": "Ni₂Si on CdS(10-10)", "semiconductor": "CdS", "semiconductor_face": "(10-10)", "contact": "Ni2Si", "contact_structure": "Co₂Si type", "contact_space_group": "Pnma", "spin": "none, so any magnetic order is left out", "terminating_element": null, "segregated_element": null, "method": "Periodic cells of alternating semiconductor and contact, each with two interfaces and its own orientation of the contact, which takes the strain. The learned potential PET-MAD chose each cell's endings and arrangement. Our DFT code then relaxed all but the semiconductor's middle in r²SCAN (PAW, 480 eV). A barrier joins r²SCAN's Fermi level to the bulk's HSE06 band edges through the electrostatic potential in that middle, with spin–orbit coupling in the valence edge. It and the interface energy are means of the cell's two interfaces. The interface energy is against the bulk semiconductor and the strained contact, whose strain energy is the learned potential's, at the chemical potentials given, which are in the middle of any range that is left free, and against the pure element for any added atoms. That with no reservoir has each cell at the potentials that favour it least, of those that the two crystals allow. A relaxation has settled once its forces are under 0.12 eV/Å and the next step promises under 0.03 eV, or once they are under 0.35 eV/Å and two steps have gained under 0.03 eV.", "check_against_measurements": {"summary": "The calculated electron barriers were compared with 84 published values, for cleanly laid metals and a few silicides on 16 semiconductors, and their difference between two semiconductors under one contact was 0.42 eV off (root mean square), or 0.38 eV without two partly finished cases. Diamond, SiC, GaN and ZnO were then set aside, as their barriers had been 0.6 to 1.2 eV off in separate checks of changing the contact, and on the other eleven it was 0.30 eV off, against 0.58 eV for predicting none, with barriers that were 0.16 eV too low on average, and nearly 0.4 eV on ZnS, ZnTe and CdTe. The difference between two contacts on one III–V crystal was worse than predicting none, and so was that between two nitrides or other such compounds on Si or Ge. On Ge, counting a later comparison, six of the seven contacts that were calculated under 0.35 eV measure 0.49 to 0.60. The ordered alloys, InAs, GaSb, AlSb, AlP, BP, BAs, BeTe, CdSe, the polar faces of CdS, compound contacts on any of these but Si and Ge, hole barriers, interface energies and the effect of changing the face are unchecked.", "properties": {"electron barrier": {"bar": "missed, with an error in a change of 0.42 eV, against a bar of 0.40 and 1.50 for predicting no change, once two partly finished cases are counted", "least_change_taken_as_resolved": "0.45 eV"}}, "failed": {"a barrier's change between two contacts on one III–V crystal": "an error in a change of 0.22 eV, against a bar of 0.40 and 0.17 for predicting no change", "a barrier's change between two nitrides or other such compounds on Si or Ge": "an error in a change of 0.36 eV, against a bar of 0.40 and 0.26 for predicting no change"}}, "notes": ["with one cell, the barrier is that of the arrangement found, and another search could give a different one", "every interface is clean and at 0 K; the search lets the outer 3 to 4 Å of each crystal mix, which for a reactive metal can take up most or all of the contact, as that may be only 11 Å thick", "the search is short and can miss the lowest arrangement, and the barriers have no image lowering or band bending", "the k-mesh is shifted to leave out the zone's centre, so states at a band's very edge aren't sampled; a negative barrier means that the Fermi level lies in the band, and its size is rough", "VASP supplied the band edges' small steps from the k-mesh to the true extrema, and the spin–orbit shift"], "electron_barrier_eV": 0.36, "hole_barrier_eV": 1.8, "hse06_band_gap_eV": 2.16, "interface_energy_J_per_m2": 1.73, "interface_energy_with_no_reservoir_J_per_m2": 1.78, "values_are": "means over the cells", "cells_without_a_result": 0, "barrier_standard_error_eV": 0.17, "barrier_standard_error_is": "from the difference between a cell's two interfaces", "chemical_potentials_against_the_elements_eV": {"Cd": -0.81, "S": -0.81, "Ni": -0.4, "Si": -0.79}, "cells": [{"contact_face": "(011)", "contact_strains_percent": [1.7, -5.2], "area_angstrom2": 113.1, "formula": "Cd56Ni98S56Si48", "electron_barrier_eV": 0.36, "hole_barrier_eV": 1.8, "interface_energy_J_per_m2": 1.73, "rough_electron_barriers_at_the_semiconductors_upper_and_lower_faces_from_the_field_in_its_middle_eV": [0.53, 0.19], "k_mesh": [4, 2, 1], "largest_force_eV_per_angstrom": 0.076, "relaxation_settled": true, "thickest_mixed_layer_angstrom": 0.0, "contact_atoms": 146, "contact_atoms_over_3.6_angstrom_from_the_semiconductors": 100, "structure_from_the_learned_potential": {"lattice_angstrom": [[4.17, 6.778, 0.0], [-12.511, 6.778, 0.0], [2.186, -5.175, 38.793]], "species": ["Ni", "Ni", "Ni", "Ni", "Ni", "Ni", "Si", "Si", "Si", "Si", "Si", "Si", "Si", "Si", "Si", "Ni", "Si", "Si", "Si", "Ni", "Ni", "Ni", "Ni", "Ni", "Ni", "Ni", "Ni", "Ni", "Ni", "Ni", "Ni", "Ni", "Cd", "Cd", "S", "S", "Cd", "Cd", "S", "S", "S", "S", "Cd", "Cd", "S", "S", "Cd", "Cd", "Cd", "S", "S", "S", "Cd", "Cd", "Cd", "S", "Cd", "S", "Cd", "S", "Cd", "S", "Cd", "S", "Cd", "S", "Cd", "S", "Cd", "S", "Cd", "S", "Cd", "S", "Cd", "S", "Cd", "S", "Cd", "S", "Cd", "S", "Cd", "S", "Cd", "S", "Cd", "S", "Cd", "S", "Cd", "S", "Cd", "S", "Cd", "S", "Cd", "S", "Cd", "S", "Cd", "S", "Cd", "S", "Cd", "S", "Cd", "S", "Cd", "S", "Cd", "S", "Cd", "S", "Cd", "S", "Cd", "S", "Cd", "S", "S", "Cd", "S", "Cd", "Cd", "Cd", "S", "S", "Cd", "Cd", "S", "S", "Cd", "S", "Cd", "S", "S", "S", "Cd", "Cd", "S", "S", "Cd", "Cd", "Ni", "Ni", "Ni", "Ni", "Ni", "Ni", "Ni", "Ni", "Si", "Ni", "Ni", "Ni", "Si", "Ni", "Si", "Si", "Si", "Si", "Si", "Ni", "Si", "Si", "Si", "Si", "Si", "Ni", "Ni", "Ni", "Ni", "Ni", "Ni", "Ni", "Ni", "Ni", "Ni", "Ni", "Ni", "Ni", "Ni", "Ni", "Ni", "Ni", "Ni", "Ni", "Ni", "Ni", "Ni", "Ni", "Si", "Si", "Si", "Si", "Si", "Si", "Si", "Si", "Si", "Si", "Si", "Si", "Ni", "Ni", "Ni", "Ni", "Ni", "Ni", "Ni", "Ni", "Ni", "Ni", "Ni", "Ni", "Ni", "Ni", "Ni", "Ni", "Ni", "Ni", "Ni", "Ni", "Ni", "Ni", "Ni", "Ni", "Si", "Si", "Si", "Si", "Si", "Si", "Si", "Si", "Si", "Si", "Si", "Si", "Ni", "Ni", "Ni", "Ni", "Ni", "Ni", "Ni", "Ni", "Ni", "Ni", "Ni", "Ni", "Ni", "Ni", "Ni", "Ni", "Ni", "Ni"], "cartesian_positions_angstrom": [[-0.47, 5.818, -15.167], [-8.881, 10.303, -15.136], [-6.152, 4.29, -15.123], [-1.894, 2.059, -15.017], [-10.321, 6.578, -14.987], [-4.615, 8.017, -14.863], [-2.606, 6.582, -14.912], [-8.5, 5.196, -14.922], [-4.274, 2.968, -14.886], [1.508, 4.372, -14.855], [-6.775, 8.891, -14.798], [-0.041, 0.702, -14.746], [-7.272, 11.555, -14.02], [1.103, 7.127, -14.006], [-3.096, 9.419, -13.943], [-8.095, 7.199, -13.972], [-1.488, 4.108, -13.946], [-5.81, 6.193, -13.947], [-9.903, 8.571, -13.843], [3.148, 5.658, -13.846], [-1.042, 7.857, -13.842], [0.327, 2.711, -13.807], [-3.793, 5.041, -13.762], [-5.328, 10.253, -13.557], [-7.382, 4.821, -13.026], [0.322, 5.168, -13.019], [-3.074, 2.77, -12.957], [-7.961, 9.57, -12.948], [-5.444, 3.317, -12.87], [-1.361, 1.101, -12.749], [-10.241, 10.434, -12.624], [-6.052, 7.941, -12.656], [-3.642, 7.09, -12.022], [-7.979, 13.147, -11.608], [-3.992, 4.298, -11.561], [-4.682, 11.117, -11.472], [-8.376, 7.03, -11.433], [0.036, 7.419, -11.384], [-8.507, 10.674, -11.086], [0.321, 4.734, -10.912], [-1.756, 1.003, -10.424], [-6.011, 7.415, -10.372], [-6.552, 3.573, -10.409], [-1.8, 3.535, -10.288], [-2.115, 7.793, -10.161], [-10.45, 7.394, -10.078], [-6.34, 9.846, -9.97], [1.921, 3.079, -9.821], [2.112, 6.791, -7.966], [-6.267, 4.197, -7.952], [-2.13, 4.222, -7.855], [-6.254, 10.869, -7.705], [-2.066, 6.764, -7.811], [-6.195, 6.728, -7.836], [-10.448, 6.621, -7.658], [2.065, 4.251, -7.628], [-4.206, 3.383, -6.634], [0.049, 7.603, -6.677], [-0.095, 3.393, -6.583], [-0.029, 0.828, -6.636], [-4.082, 10.141, -6.587], [-4.152, 7.592, -6.624], [-8.37, 10.076, -6.54], [-8.306, 7.536, -6.657], [0.0, 6.781, -4.214], [0.0, 4.226, -4.214], [0.0, 0.003, -4.214], [-8.341, 11.004, -4.214], [-4.17, 6.781, -4.214], [-4.17, 4.226, -4.214], [-8.341, 6.781, -4.214], [-4.17, 11.004, -4.214], [-2.085, 3.392, -3.01], [2.085, 7.615, -3.01], [2.085, 3.392, -3.01], [-10.426, 7.615, -3.01], [-6.256, 3.392, -3.01], [-2.085, 7.615, -3.01], [-6.256, 10.169, -3.01], [-6.256, 7.615, -3.01], [2.085, 6.781, -0.602], [2.085, 4.226, -0.602], [-10.426, 6.781, -0.602], [-6.256, 11.004, -0.602], [-2.085, 6.781, -0.602], [-2.085, 4.226, -0.602], [-6.256, 6.781, -0.602], [-6.256, 4.226, -0.602], [0.0, 3.392, 0.602], [0.0, 0.837, 0.602], [-8.341, 10.169, 0.602], [-8.341, 7.615, 0.602], [-4.17, 3.392, 0.602], [0.0, 7.615, 0.602], [-4.17, 10.169, 0.602], [-4.17, 7.615, 0.602], [0.0, 0.003, 3.01], [-8.341, 11.004, 3.01], [-8.341, 6.781, 3.01], [-4.17, 11.004, 3.01], [0.0, 6.781, 3.01], [0.0, 4.226, 3.01], [-4.17, 6.781, 3.01], [-4.17, 4.226, 3.01], [2.085, 3.392, 4.214], [-10.426, 7.615, 4.214], [-6.256, 10.169, 4.214], [-6.256, 7.615, 4.214], [-2.085, 3.392, 4.214], [2.085, 7.615, 4.214], [-6.256, 3.392, 4.214], [-2.085, 7.615, 4.214], [-10.386, 6.842, 6.66], [-6.272, 11.052, 6.617], [-6.335, 6.718, 6.569], [-6.255, 4.178, 6.648], [2.149, 6.715, 6.581], [2.137, 4.158, 6.677], [-2.054, 6.754, 6.581], [-2.098, 4.206, 6.604], [-4.211, 7.584, 7.627], [-0.025, 3.335, 7.753], [0.054, 7.575, 7.714], [-4.204, 10.116, 7.772], [-4.148, 3.331, 7.832], [-8.269, 10.209, 7.924], [-0.002, 0.786, 7.883], [-8.288, 7.647, 7.929], [-4.103, 6.63, 9.932], [-0.134, 6.735, 10.094], [-0.175, 4.205, 10.133], [-4.331, 10.984, 10.145], [-8.164, 6.687, 10.275], [-4.068, 4.163, 10.249], [-0.079, 0.16, 10.359], [-8.165, 11.139, 10.475], [-2.18, 7.918, 10.84], [-10.327, 7.93, 11.133], [1.994, 3.746, 11.3], [-6.31, 3.697, 11.352], [1.846, 7.54, 11.491], [-5.922, 7.544, 11.495], [-2.093, 3.809, 11.856], [-6.099, 10.293, 11.922], [-8.468, 11.717, 12.736], [-9.091, 7.425, 12.886], [-6.969, 6.156, 12.88], [1.684, 5.893, 13.002], [-11.429, 8.287, 13.017], [-2.291, 8.026, 13.009], [-2.386, 1.578, 13.612], [-4.978, 7.537, 13.648], [-8.462, 4.688, 13.778], [-0.904, 5.327, 13.787], [-6.343, 12.428, 13.892], [-9.407, 9.676, 13.885], [0.934, 3.803, 13.896], [-6.363, 3.742, 13.923], [3.683, 6.818, 13.926], [-0.456, 9.058, 13.9], [-3.043, 6.079, 13.952], [-7.278, 8.284, 13.987], [-1.871, 3.488, 14.737], [-5.729, 9.823, 14.718], [-3.522, 8.853, 14.799], [-5.944, 5.739, 14.835], [-7.768, 11.008, 14.868], [0.662, 6.62, 14.876], [-10.274, 7.78, 14.899], [-0.119, 2.048, 15.016], [-4.162, 4.331, 15.0], [2.612, 5.041, 15.068], [-8.333, 6.565, 15.08], [-1.481, 7.372, 15.166], [-3.492, 2.054, 15.855], [-7.745, 4.271, 15.949], [-11.918, 6.499, 15.933], [0.159, 4.505, 15.968], [-3.996, 6.782, 15.926], [-8.193, 9.01, 15.998], [2.466, 7.255, 16.191], [-1.656, 9.584, 16.228], [-5.864, 11.804, 16.247], [-10.536, 9.689, 16.216], [-2.172, 5.216, 16.22], [-6.252, 7.615, 16.136], [-1.468, 2.924, 17.058], [-5.649, 5.24, 17.082], [-9.817, 7.422, 17.119], [-0.03, 6.722, 17.115], [-4.173, 8.97, 17.071], [-8.412, 11.209, 17.109], [1.938, 5.222, 17.28], [-2.22, 7.5, 17.312], [-6.345, 9.772, 17.208], [0.333, 1.554, 17.269], [-3.823, 3.842, 17.254], [-7.938, 6.113, 17.273], [-1.033, 4.891, 18.172], [-5.195, 7.203, 18.165], [-9.392, 9.406, 18.186], [1.556, 8.033, 18.183], [-2.617, 10.305, 18.188], [-6.813, 12.528, 18.201], [3.519, 6.548, 18.388], [-0.618, 8.824, 18.381], [-4.787, 11.073, 18.366], [0.792, 3.534, 18.364], [-3.385, 5.815, 18.366], [-7.503, 8.093, 18.354], [-2.697, 3.502, 19.219], [-6.84, 5.796, 19.249], [-11.046, 8.014, 19.245], [1.023, 5.972, 19.278], [-3.135, 8.253, 19.293], [-7.305, 10.485, 19.257], [-0.852, 1.982, 19.531], [-5.005, 4.255, 19.498], [-9.159, 6.515, 19.48], [-9.63, 11.223, 19.552], [-1.293, 6.706, 19.513], [-5.446, 8.987, 19.559], [-0.634, 4.389, 20.405], [-4.768, 6.689, 20.411], [-8.94, 8.937, 20.397], [0.842, 8.183, 20.432], [-3.345, 10.462, 20.406], [-7.531, 12.689, 20.404], [2.806, 6.715, 20.615], [-1.336, 8.986, 20.583], [-5.524, 11.24, 20.578], [1.225, 3.066, 20.587], [-2.948, 5.305, 20.589], [-7.094, 7.603, 20.602], [-0.199, 6.372, 21.481], [-4.319, 8.661, 21.53], [-8.476, 10.892, 21.521], [-1.789, 2.713, 21.569], [-5.93, 5.017, 21.491], [-10.087, 7.249, 21.454], [0.249, 1.248, 21.654], [-3.954, 3.538, 21.713], [-8.127, 5.786, 21.672], [1.638, 5.042, 21.686], [-2.502, 7.282, 21.656], [-6.638, 9.565, 21.741], [-1.859, 4.932, 22.577], [-5.966, 7.284, 22.583], [-10.136, 9.55, 22.542], [1.895, 7.466, 22.656], [-2.28, 9.719, 22.549], [-6.443, 11.988, 22.561], [0.014, 3.443, 22.828], [-4.118, 5.735, 22.835], [-8.302, 7.999, 22.775], [-8.779, 12.708, 22.866], [-0.404, 8.214, 22.789], [-4.578, 10.467, 22.89]]}, "structure_relaxed_in_r2scan": {"lattice_angstrom": [[4.17, 6.778, 0.0], [-12.511, 6.778, 0.0], [2.203, -5.207, 38.816]], "species": ["Ni", "Ni", "Ni", "Ni", "Ni", "Ni", "Si", "Si", "Si", "Si", "Si", "Si", "Si", "Si", "Si", "Ni", "Si", "Si", "Si", "Ni", "Ni", "Ni", "Ni", "Ni", "Ni", "Ni", "Ni", "Ni", "Ni", "Ni", "Ni", "Ni", "Cd", "Cd", "S", "S", "Cd", "Cd", "S", "S", "S", "S", "Cd", "Cd", "S", "S", "Cd", "Cd", "Cd", "S", "S", "S", "Cd", "Cd", "Cd", "S", "Cd", "S", "Cd", "S", "Cd", "S", "Cd", "S", "Cd", "S", "Cd", "S", "Cd", "S", "Cd", "S", "Cd", "S", "Cd", "S", "Cd", "S", "Cd", "S", "Cd", "S", "Cd", "S", "Cd", "S", "Cd", "S", "Cd", "S", "Cd", "S", "Cd", "S", "Cd", "S", "Cd", "S", "Cd", "S", "Cd", "S", "Cd", "S", "Cd", "S", "Cd", "S", "Cd", "S", "Cd", "S", "Cd", "S", "Cd", "S", "Cd", "S", "Cd", "S", "S", "Cd", "S", "Cd", "Cd", "Cd", "S", "S", "Cd", "Cd", "S", "S", "Cd", "S", "Cd", "S", "S", "S", "Cd", "Cd", "S", "S", "Cd", "Cd", "Ni", "Ni", "Ni", "Ni", "Ni", "Ni", "Ni", "Ni", "Si", "Ni", "Ni", "Ni", "Si", "Ni", "Si", "Si", "Si", "Si", "Si", "Ni", "Si", "Si", "Si", "Si", "Si", "Ni", "Ni", "Ni", "Ni", "Ni", "Ni", "Ni", "Ni", "Ni", "Ni", "Ni", "Ni", "Ni", "Ni", "Ni", "Ni", "Ni", "Ni", "Ni", "Ni", "Ni", "Ni", "Ni", "Si", "Si", "Si", "Si", "Si", "Si", "Si", "Si", "Si", "Si", "Si", "Si", "Ni", "Ni", "Ni", "Ni", "Ni", "Ni", "Ni", "Ni", "Ni", "Ni", "Ni", "Ni", "Ni", "Ni", "Ni", "Ni", "Ni", "Ni", "Ni", "Ni", "Ni", "Ni", "Ni", "Ni", "Si", "Si", "Si", "Si", "Si", "Si", "Si", "Si", "Si", "Si", "Si", "Si", "Ni", "Ni", "Ni", "Ni", "Ni", "Ni", "Ni", "Ni", "Ni", "Ni", "Ni", "Ni", "Ni", "Ni", "Ni", "Ni", "Ni", "Ni"], "cartesian_positions_angstrom": [[-0.439, 5.841, -15.196], [-8.838, 10.318, -15.155], [-6.174, 4.322, -15.139], [-1.912, 2.094, -15.058], [-10.345, 6.631, -15.031], [-4.541, 8.005, -14.811], [-2.566, 6.557, -14.918], [-8.599, 5.206, -14.886], [-4.32, 2.998, -14.883], [1.539, 4.328, -14.831], [-6.747, 8.852, -14.747], [-0.096, 0.714, -14.732], [-7.252, 11.61, -13.993], [1.124, 7.165, -14.012], [-3.078, 9.461, -13.929], [-8.153, 7.225, -13.988], [-1.49, 4.14, -13.986], [-5.846, 6.224, -13.962], [-9.936, 8.629, -13.829], [3.152, 5.636, -13.847], [-1.023, 7.857, -13.856], [0.29, 2.72, -13.814], [-3.836, 5.083, -13.799], [-5.328, 10.238, -13.536], [-7.403, 4.834, -13.024], [0.303, 5.2, -13.049], [-3.05, 2.812, -12.988], [-7.991, 9.617, -12.949], [-5.427, 3.356, -12.863], [-1.363, 1.099, -12.725], [-10.304, 10.474, -12.514], [-6.085, 7.945, -12.648], [-3.63, 7.148, -12.063], [-8.058, 13.063, -11.58], [-3.94, 4.35, -11.589], [-4.679, 11.126, -11.455], [-8.379, 7.054, -11.447], [0.036, 7.485, -11.431], [-8.528, 10.593, -11.002], [0.465, 4.706, -10.964], [-1.764, 1.012, -10.383], [-5.996, 7.377, -10.342], [-6.507, 3.595, -10.449], [-1.724, 3.554, -10.391], [-2.106, 7.783, -10.138], [-10.478, 7.334, -10.074], [-6.309, 9.819, -9.984], [1.923, 2.995, -9.74], [2.111, 6.788, -7.986], [-6.262, 4.187, -7.944], [-2.107, 4.216, -7.893], [-6.25, 10.851, -7.694], [-2.058, 6.755, -7.815], [-6.189, 6.713, -7.84], [-10.447, 6.598, -7.661], [2.061, 4.25, -7.594], [-4.182, 3.382, -6.66], [0.054, 7.602, -6.662], [-0.106, 3.377, -6.589], [-0.026, 0.82, -6.627], [-4.077, 10.128, -6.595], [-4.146, 7.584, -6.612], [-8.364, 10.062, -6.546], [-8.307, 7.529, -6.652], [0.0, 6.781, -4.214], [0.0, 4.226, -4.214], [0.0, 0.003, -4.214], [-8.341, 11.004, -4.214], [-4.17, 6.781, -4.214], [-4.17, 4.226, -4.214], [-8.341, 6.781, -4.214], [-4.17, 11.004, -4.214], [-2.085, 3.392, -3.01], [2.085, 7.615, -3.01], [2.085, 3.392, -3.01], [-10.426, 7.615, -3.01], [-6.256, 3.392, -3.01], [-2.085, 7.615, -3.01], [-6.256, 10.169, -3.01], [-6.256, 7.615, -3.01], [2.085, 6.781, -0.602], [2.085, 4.226, -0.602], [-10.426, 6.781, -0.602], [-6.256, 11.004, -0.602], [-2.085, 6.781, -0.602], [-2.085, 4.226, -0.602], [-6.256, 6.781, -0.602], [-6.256, 4.226, -0.602], [0.0, 3.392, 0.602], [0.0, 0.837, 0.602], [-8.341, 10.169, 0.602], [-8.341, 7.615, 0.602], [-4.17, 3.392, 0.602], [0.0, 7.615, 0.602], [-4.17, 10.169, 0.602], [-4.17, 7.615, 0.602], [0.0, 0.003, 3.01], [-8.341, 11.004, 3.01], [-8.341, 6.781, 3.01], [-4.17, 11.004, 3.01], [0.0, 6.781, 3.01], [0.0, 4.226, 3.01], [-4.17, 6.781, 3.01], [-4.17, 4.226, 3.01], [2.085, 3.392, 4.214], [-10.426, 7.615, 4.214], [-6.256, 10.169, 4.214], [-6.256, 7.615, 4.214], [-2.085, 3.392, 4.214], [2.085, 7.615, 4.214], [-6.256, 3.392, 4.214], [-2.085, 7.615, 4.214], [-10.384, 6.829, 6.676], [-6.277, 11.048, 6.603], [-6.337, 6.712, 6.582], [-6.252, 4.177, 6.637], [2.14, 6.71, 6.592], [2.14, 4.159, 6.663], [-2.052, 6.748, 6.591], [-2.105, 4.207, 6.592], [-4.211, 7.578, 7.612], [-0.024, 3.343, 7.749], [0.05, 7.576, 7.714], [-4.203, 10.101, 7.758], [-4.151, 3.328, 7.853], [-8.27, 10.199, 7.941], [-0.005, 0.797, 7.86], [-8.291, 7.641, 7.928], [-4.08, 6.645, 9.95], [-0.148, 6.757, 10.13], [-0.16, 4.222, 10.109], [-4.366, 10.978, 10.104], [-8.181, 6.686, 10.31], [-4.06, 4.175, 10.246], [-0.089, 0.176, 10.358], [-8.164, 11.162, 10.43], [-2.182, 7.994, 10.809], [-10.353, 7.957, 11.106], [2.006, 3.752, 11.327], [-6.336, 3.778, 11.36], [1.844, 7.559, 11.488], [-5.914, 7.547, 11.48], [-2.059, 3.838, 11.874], [-6.104, 10.317, 11.93], [-8.452, 11.717, 12.703], [-9.096, 7.447, 12.855], [-6.99, 6.177, 12.883], [1.701, 5.894, 13.006], [-11.428, 8.307, 13.013], [-2.31, 8.049, 13.0], [-2.374, 1.554, 13.616], [-5.013, 7.574, 13.639], [-8.472, 4.675, 13.776], [-0.929, 5.298, 13.823], [-6.322, 12.444, 13.895], [-9.435, 9.724, 13.888], [0.906, 3.788, 13.889], [-6.354, 3.738, 13.916], [3.694, 6.806, 13.927], [-0.459, 9.052, 13.904], [-3.055, 6.078, 13.922], [-7.307, 8.284, 13.977], [-1.856, 3.457, 14.751], [-5.77, 9.83, 14.732], [-3.561, 8.906, 14.766], [-5.892, 5.737, 14.803], [-7.802, 11.078, 14.848], [0.62, 6.647, 14.845], [-10.235, 7.798, 14.869], [-0.1, 2.037, 15.032], [-4.155, 4.319, 15.004], [2.572, 5.06, 15.087], [-8.332, 6.561, 15.087], [-1.515, 7.374, 15.153], [-3.477, 2.072, 15.849], [-7.717, 4.305, 15.935], [-11.878, 6.54, 15.933], [0.173, 4.539, 15.963], [-3.975, 6.825, 15.897], [-8.162, 9.074, 15.962], [2.452, 7.238, 16.204], [-1.681, 9.553, 16.232], [-5.882, 11.764, 16.276], [-10.543, 9.681, 16.234], [-2.187, 5.204, 16.228], [-6.272, 7.591, 16.128], [-1.462, 2.937, 17.039], [-5.633, 5.27, 17.055], [-9.778, 7.441, 17.094], [-0.018, 6.746, 17.091], [-4.146, 8.994, 17.03], [-8.409, 11.251, 17.091], [1.947, 5.192, 17.302], [-2.209, 7.459, 17.316], [-6.32, 9.716, 17.226], [0.285, 1.56, 17.286], [-3.875, 3.841, 17.263], [-7.98, 6.09, 17.297], [-0.986, 4.904, 18.155], [-5.147, 7.225, 18.143], [-9.319, 9.422, 18.166], [1.537, 8.08, 18.178], [-2.627, 10.36, 18.164], [-6.828, 12.586, 18.178], [3.493, 6.541, 18.403], [-0.644, 8.807, 18.396], [-4.804, 11.044, 18.393], [0.786, 3.522, 18.377], [-3.398, 5.799, 18.377], [-7.499, 8.065, 18.357], [-2.666, 3.526, 19.177], [-6.801, 5.808, 19.235], [-11.005, 8.049, 19.208], [1.032, 6.015, 19.258], [-3.122, 8.29, 19.257], [-7.289, 10.523, 19.218], [-0.869, 1.943, 19.582], [-5.009, 4.196, 19.558], [-9.169, 6.466, 19.512], [-9.665, 11.196, 19.586], [-1.329, 6.677, 19.539], [-5.485, 8.951, 19.602], [-0.636, 4.398, 20.401], [-4.758, 6.694, 20.414], [-8.926, 8.947, 20.396], [0.861, 8.198, 20.435], [-3.317, 10.464, 20.397], [-7.488, 12.705, 20.386], [2.831, 6.658, 20.636], [-1.321, 8.926, 20.616], [-5.499, 11.18, 20.61], [1.167, 3.048, 20.617], [-3.005, 5.265, 20.626], [-7.141, 7.584, 20.63], [-0.165, 6.369, 21.476], [-4.276, 8.662, 21.519], [-8.412, 10.895, 21.5], [-1.805, 2.755, 21.582], [-5.946, 5.048, 21.487], [-10.091, 7.283, 21.444], [0.248, 1.218, 21.674], [-3.968, 3.488, 21.797], [-8.132, 5.759, 21.706], [1.623, 5.025, 21.708], [-2.528, 7.245, 21.685], [-6.645, 9.543, 21.78], [-1.842, 4.944, 22.589], [-5.947, 7.287, 22.586], [-10.109, 9.568, 22.541], [1.908, 7.493, 22.64], [-2.259, 9.738, 22.54], [-6.412, 12.013, 22.554], [0.004, 3.399, 22.87], [-4.147, 5.673, 22.876], [-8.312, 7.94, 22.82], [-8.792, 12.678, 22.855], [-0.462, 8.156, 22.818], [-4.594, 10.437, 22.917]]}}], "notes_on_the_results": {"notes": ["the search could add or remove atoms at the chemical potentials given, as if from a reservoir, and the interface energy includes what that gained; had the two crystals been their only source, with pure elements left over, the same cells would give 1.78 J/m², or less if those elements reacted in turn", "the calculated gap is 0.2 to 0.4 eV narrower than the measured one"]}, "run_times": ["structure search with the learned potential PET-MAD (258 atoms): 1,656 s on 16 vCPUs (AMD EPYC).", "r²SCAN relaxation in our DFT code (258 atoms): 485 s on 60 vCPUs (AMD EPYC).", "r²SCAN single point in our DFT code (258 atoms): 1,213 s on 60 vCPUs (AMD EPYC)."]}